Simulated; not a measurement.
{"formula": "Fe2CoAl", "space_group": "Pmmm", "property": "magnetic ground state among collinear orders", "method": {"name": "r²SCAN", "program": "dft", "known_error": "On metals of V to Ni other than oxides and halides in our tests, it told rightly whether a magnet has a net moment or is an antiferromagnet in 82 of 96, made strong magnets' net moments 14% too large on average, and gave moments to 13 of 22 that have no magnetic order. Its competing phases and elements may have used any of our builds. Put on one zero, their energies agreed within 0.13 meV per atom in nine of ten, but about one magnetic run in fifty ended in another state."}, "notes": ["The moments are spins alone, and a site's is that within a sphere whose radius is about 0.4 of its atom's shortest bond.", "A label such as Fe1 counts that element's sites, in the structure's order.", "Moments that are too large can reverse the polarisation's sign, as they do in iron.", "r²SCAN puts the magnetic metals Cr, Fe and Co too low in energy beside many of their compounds, so one that has been made can seem unstable, most of all where that element is among its competing phases.", "In our tests r²SCAN made most magnetic metals' net moments too large, a few by over half. A weak moment can be several times too large, and even a large one may not be real."], "caution": "Some of these results are doubtful; see the notes after them.", "structure": {"cell": {"a": 2.944, "b": 3.955, "c": 4.052}, "sites": [["Fe", "1a", 0, 0, 0], ["Fe", "1f", 0.5, 0.5, 0], ["Co", "1d", 0.5, 0, 0.5], ["Al", "1g", 0, 0.5, 0.5]], "relaxed_in": "r²SCAN", "starting_structure": "a calculated one from the Alexandria database"}, "values": {"magnetic_order": "ferromagnetic", "kind_of_order_is_decided_in_this_method": true, "net_moment_μB_per_formula_unit": 6.29, "magnetisation_T": 1.55, "site_moments_μB": {"Fe1": 2.86, "Fe2": 2.49, "Co": 1.47, "Al": -0.11}, "spin_polarisation_at_fermi_level_percent": -45, "list_of_orders": [{"order": "parallel spins", "energy_meV_per_magnetic_atom": 0}, {"order": "spins opposed in half of the Fe1–Fe2 pairs at 2.47 Å, none of the Co–Fe1 pairs at 2.50 Å and half of the Co–Fe2 pairs at 2.83 Å", "energy_meV_per_magnetic_atom": 84}, {"order": "spins opposed in none of the Fe1–Fe2 pairs at 2.47 Å, half of the Co–Fe1 pairs at 2.50 Å and half of the Co–Fe2 pairs at 2.83 Å (1.2 μB on Co)", "energy_meV_per_magnetic_atom": 98}]}, "ground_state": {"method": "r²SCAN", "program": "dft", "energy_above_hull_meV_per_atom": 80}, "notes_on_the_results": {"notes": ["By their coarse meshes of k-points, the list's energies can be several meV off.", "The polarisation is averaged over about 0.1 eV, and is negative since it favours the minority spin.", "Another structure of this formula, one from OQMD in space group F-43m, lies 11 meV per atom below the crystal.", "This is the lowest state found from 15 collinear starts. The list's distances and energies, per Fe or Co atom, are from rougher runs with fewer k-points, on the structure relaxed from parallel spins. With the two compared states relaxed and with the full k-points, the best other state lies 71 meV per Fe or Co atom higher. The list leaves out further states, from +98 up."]}}